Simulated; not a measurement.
{"formula": "Fe2(SeO4)3", "space_group": "R-3", "property": "phonon spectrum", "method": {"name": "harmonic phonons by finite displacements in r²SCAN+U", "program": "The DFT code for the forces and phonopy 4.13 for the interpolation, with our own scripts for the force constants and sums", "known_error": "In our tests of r²SCAN on magnetic insulators, mostly with a U, the highest optical frequency at Γ, without any longitudinal shift, was typically 1% from the measured one and at worst 35% (17 crystals), and the entropy, which lacks the spins' part, up to 22% too low (4)."}, "notes": ["The force constants are from frozen waves at 4 distinct wavevectors, on a superlattice that is at least 17 Å across.", "The LO–TO splitting is from Born charges and ε∞ found by perturbation theory with PBEsol+U, on the crystal as relaxed in PBEsol+U, with a U of 3.5 eV on Fe, so the longitudinal modes and the highest frequency are less sure than the rest.", "The optical frequencies at Γ are without the shift of the longitudinal modes.", "The sums over the modes are given whether or not the crystal survives to each temperature, and leave out anharmonicity, thermal expansion and the spins' part.", "The forces are those of its calculated ferrimagnetic order at 0 K.", "An instability between the calculated wavevectors could be missed, as could a weak one to a uniform strain.", "The Debye temperature is that of a Debye spectrum with the same mean frequency, and can lie far from the usual one, which rests on the sound waves.", "The dispersion's lines are in the reciprocal axes of the conventional cell, and run from Γ up to the wave that doubles the primitive cell. A point with * is interpolated, which is least sure for the lowest branches, and can make a real mode imaginary. At ζ = 0 the longitudinal modes have their shift for that direction. Only the lowest and the highest modes are listed, and … stands for the rest.", "Wavevectors q are in the reciprocal axes of the conventional cell.", "The remaining notes are on the crystal's structure and ground state.", "In our tests on oxides, the gap in r²SCAN with a U missed measured ones by 0.5 eV on average, and was about as often too wide as too narrow.", "r²SCAN+U can choose the wrong magnetic order, or give one to a crystal that really has none."], "structure": {"cell": {"a": 8.526, "c": 23.195}, "sites": [["Fe", "6c", 0, 0, 0.1434], ["Fe", "6c", 0, 0, 0.35], ["Se", "18f", 0.0033, 0.2891, 0.7488], ["O", "18f", 0.0138, 0.8092, 0.1888], ["O", "18f", 0.0421, 0.2004, 0.0884], ["O", "18f", 0.0941, 0.2244, 0.3977], ["O", "18f", 0.0976, 0.2209, 0.7003]], "relaxed_in": "r²SCAN+U (U = 2.5 eV on Fe)", "starting_structure": "a guess, made by putting other elements into another crystal's structure, and relaxing or resizing it with learned potentials"}, "values": {"has_imaginary_modes": false, "highest_frequency_cm-1": 986, "optical_frequencies_at_gamma_cm-1": [69, 69, 85, 85, 87, 103, 103, 111, 115, 120, 122, 122, 124, 124, 133, 133, 133, 163, 163, 164, 164, 174, 184, 185, 185, 192, 201, 207, 207, 217, 217, 220, 222, 230, 230, 253, 255, 262, 263, 263, 267, 267, 273, 273, 273, 300, 300, 322, 322, 337, 349, 362, 362, 373, 373, 373, 376, 376, 384, 384, 391, 406, 410, 419, 419, 424, 434, 434, 442, 456, 461, 461, 478, 478, 488, 828, 828, 829, 829, 832, 836, 840, 840, 840, 840, 858, 858, 866, 867, 867, 888, 888, 891, 891, 892, 901, 950, 970, 976], "highest_longitudinal_frequency_at_gamma_cm-1": 982, "frequencies_at_zone_boundary_cm-1": {"q = (0, 0, 3/2)": [41, 51, 51, 67, 67, 82, 82, 87, 87, 88, 112, 115, 115, 119, 124, 137, 137, 140, 146, 146, 148, 148, 157, 168, 173, 173, 184, 184, 195, 203, 203, 206, 206, 208, 229, 230, 243, 251, 251, 255, 256, 256, 264, 264, 269, 269, 286, 302, 302, 316, 316, 319, 331, 353, 362, 362, 367, 367, 376, 384, 384, 385, 385, 397, 407, 407, 425, 425, 427, 427, 440, 443, 469, 469, 474, 474, 481, 481, 828, 828, 831, 831, 836, 836, 836, 841, 841, 856, 856, 863, 869, 869, 886, 886, 888, 893, 893, 896, 952, 953, 963, 986], "q = (1/2, 0, 1/2)": [42, 57, 58, 67, 69, 75, 81, 82, 92, 92, 111, 112, 114, 120, 131, 135, 137, 140, 141, 148, 151, 159, 160, 163, 177, 178, 180, 182, 194, 195, 198, 202, 216, 217, 222, 230, 239, 241, 246, 249, 252, 264, 264, 266, 273, 277, 290, 294, 301, 309, 320, 323, 325, 334, 362, 368, 370, 371, 375, 382, 387, 390, 396, 398, 411, 411, 415, 419, 429, 431, 437, 442, 467, 469, 470, 473, 478, 487, 827, 829, 830, 832, 834, 836, 837, 838, 846, 849, 850, 866, 868, 868, 883, 888, 891, 892, 896, 898, 951, 954, 973, 974], "q = (0, 1/2, 1)": [50, 53, 58, 69, 70, 78, 79, 86, 92, 95, 96, 102, 106, 113, 117, 121, 130, 139, 143, 144, 157, 169, 171, 172, 176, 185, 190, 191, 192, 196, 201, 210, 215, 220, 223, 230, 234, 242, 247, 253, 255, 257, 262, 267, 270, 270, 276, 286, 304, 307, 313, 320, 336, 338, 361, 365, 369, 371, 376, 381, 388, 389, 400, 402, 408, 410, 417, 420, 422, 434, 438, 444, 458, 462, 473, 474, 485, 489, 827, 828, 832, 834, 835, 838, 839, 841, 843, 846, 848, 866, 867, 868, 884, 885, 890, 893, 895, 899, 948, 954, 970, 978]}, "dispersion_cm-1": {"(ζ, 0, 0)": {"ζ = 0": [0, 0, 0, 69, 69, 85, 85, 87, 103, 103, 111, 115, 120, 122, 124, 124, 124, 133, 133, 133, 163, 163, "…", 901, 949, 950, 970, 976], "ζ = 3/4*": [41, 49, 52, 64, 74, 76, 82, 87, 90, 101, 106, 112, 115, 118, 121, "…", 898, 948, 954, 966, 982], "ζ = 3/2": [50, 53, 58, 69, 70, 78, 79, 86, 92, 95, 96, 102, 106, 113, 117, "…", 899, 948, 954, 970, 978]}, "(ζ, ζ, 0)": {"ζ = 0": [0, 0, 0, 69, 69, 85, 85, 87, 103, 103, 111, 115, 120, 122, 124, 124, 124, 133, 133, 133, 163, 163, "…", 901, 949, 950, 970, 976], "ζ = 1/3*": [48, 55, 59, 64, 69, 77, 78, 89, 91, 95, 98, 110, 110, 118, 125, "…", 898, 950, 954, 971, 977], "ζ = 1/2": [50, 53, 58, 69, 70, 78, 79, 86, 92, 95, 96, 102, 106, 113, 117, "…", 899, 948, 954, 970, 978]}, "(0, 0, ζ)": {"ζ = 0": [0, 0, 0, 69, 69, 85, 85, 87, 103, 103, 111, 115, 121, 122, 122, 124, 124, 133, 133, 133, 163, 163, 164, 164, 174, "…", 901, 939, 951, 970, 982], "ζ = 3/4*": [33, 33, 38, 67, 67, 75, 83, 83, 102, 102, 113, 113, 113, 117, 129, 129, 129, 134, 138, 138, 159, 159, 162, "…", 899, 944, 952, 968, 984], "ζ = 3/2": [41, 51, 51, 67, 67, 82, 82, 87, 87, 88, 112, 115, 115, 119, 124, 137, 137, 140, 146, 146, 148, 148, 157, "…", 896, 952, 953, 963, 986]}}, "density_of_states": {"bin_width_cm-1": 50, "percent_of_modes": [1, 8, 10, 10, 9, 9, 6, 9, 8, 6, 0, 0, 0, 0, 0, 0, 10, 10, 1, 3]}, "mean_frequency_cm-1": 403, "mean_frequency_by_element_cm-1": {"Fe": 239, "Se": 341, "O": 446}, "debye_temperature_of_the_mean_frequency_K": 773, "widest_gap_cm-1": 337, "branch_groups": [{"branches": 54, "range_cm-1": [0, 353], "kinetic_energy_percent": {"O": 62, "Se": 20, "Fe": 18}}, {"branches": 18, "range_cm-1": [359, 444], "kinetic_energy_percent": {"O": 77, "Se": 15}}, {"branches": 6, "range_cm-1": [456, 490], "kinetic_energy_percent": {"O": 73, "Se": 19}}, {"branches": 14, "range_cm-1": [827, 869], "kinetic_energy_percent": {"O": 82, "Se": 18}}, {"branches": 6, "range_cm-1": [883, 901], "kinetic_energy_percent": {"O": 98}}, {"branches": 2, "range_cm-1": [939, 954], "kinetic_energy_percent": {"O": 82, "Se": 18}}, {"branches": 2, "range_cm-1": [963, 986], "kinetic_energy_percent": {"O": 83, "Se": 17}}], "zero_point_energy_meV_per_atom": 75.0, "vibrational_free_energy_meV_per_atom": {"50 K": 75, "100 K": 73, "200 K": 63, "298 K": 46, "600 K": -40, "1000 K": -208}, "vibrational_entropy_J_per_K_mol_atoms": {"50 K": 1.7, "100 K": 5.5, "200 K": 13.3, "298 K": 19.8, "600 K": 34.2, "1000 K": 46.1}, "isochoric_heat_capacity_J_per_K_mol_atoms": {"50 K": 3.3, "100 K": 8.2, "200 K": 14.5, "298 K": 18.0, "600 K": 22.5, "1000 K": 24.0}, "isochoric_specific_heat_at_298_K_J_per_g_K": 0.567, "mean_on_site_force_constant_N_per_m": {"Fe": 234, "Se": 917, "O": 269}, "rms_displacement_along_one_axis_at_298_K_Å": {"Fe": 0.084, "Se": 0.082, "O": 0.122}, "rms_displacement_along_one_axis_at_0_K_Å": {"Fe": 0.042, "Se": 0.036, "O": 0.065}, "rms_displacement_by_axis_at_298_K_Å": {"Fe": {"c": 0.085, "perpendicular to c": 0.083}, "Se": {"c": 0.087, "perpendicular to c": 0.08}, "O": {"c": 0.128, "perpendicular to c": 0.118}}}, "ground_state": {"method": "r²SCAN+U", "program": "dft", "energy_above_hull_meV_per_atom": 0, "magnetic_order": "ferrimagnetic"}, "notes_on_the_results": {"notes": ["The zone's boundary is listed only where a wave doubles the cell. The softest mode there has 68% of its kinetic energy on O and 22% on Se. O moves furthest.", "The remaining notes are on the crystal's structure and ground state.", "Its opposed Fe moments are equal, as in an antiferromagnet, and it counts as ferrimagnetic only because no symmetry relates their sites."]}, "run_times": {"this_property": ["r²SCAN+U single point, 154 runs (spin-polarised): from 23 s (34 atoms, 4×4×4 k-mesh) to 7.0 min (68 atoms, 32 k-points) on 16 vCPUs, summing to 5.7 h.", "PBEsol+U single point (34 atoms, 25 k-points, spin-polarised): 33 s on 4 vCPUs (Intel Xeon).", "PBEsol+U single point (34 atoms, 98 k-points, spin-polarised): 34 s on 16 vCPUs (Intel Xeon).", "PBEsol+U relaxation (34 atoms, 25 k-points, spin-polarised, 6 steps): 11 s on 16 vCPUs (AMD EPYC).", "PBEsol+U single point with band energies, 3 runs (34 atoms, 98 k-points, spin-polarised): from 35 s (bands at 46 k-points) to 81 s (bands at 52 k-points) on 16 vCPUs, summing to 2.8 min.", "PBEsol+U DFPT permittivity and Born charges with their ground state (34 atoms, 50 k-points, further k-points of its own for the field's response, spin-polarised): 70 s on 16 vCPUs (AMD EPYC).", "phonopy, phonon spectrum and thermal properties from given force constants (34 atoms): 14 s on 4 vCPUs (AMD EPYC).", "phonopy, phonon density of states from given force constants (34 atoms): 7 s on 4 vCPUs (AMD EPYC).", "phonopy, phonon dispersion from given force constants (34 atoms): 2 s on 4 vCPUs (AMD EPYC).", "Together these used 92 vCPU-hours."]}}